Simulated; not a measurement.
{"formula": "Eu3GaP3", "space_group": "Cmce", "property": "plasma frequency and Fermi velocity", "method": {"name": "r²SCAN+rVV10", "program": "The DFT code and BoltzTraP2 26.3.1", "known_error": "In our tests on 28 metals, its plasma frequencies missed the measured ones by 13% in the median and were mostly too high, most of all in the magnets Fe and FeSn, at 1.7 and 2.6 times the measured."}, "notes": ["BoltzTraP2 interpolated the bands from 392 irreducible k-points. The sums over the Fermi surface are at 300 K, without spin–orbit coupling. The plasma frequency is Drude's, unscreened. All electrons are taken to have one mean free path λ, which isn't calculated. Correlations that make electrons heavier are left out.", "These are the figures of the magnetic order that is given, and can change much with that order.", "The remaining notes are on the crystal's structure and ground state.", "r²SCAN can make the volume of a compound of divalent Eu 5% too small."], "caution": "Some of these results are doubtful; see the notes after them.", "values": {"plasma_frequency_eV": 0.86, "rms_fermi_velocity_1e5_m_per_s": 1.42, "resistivity_times_mean_free_path_1e-16_ohm_m2": 109, "lowest_plasma_frequency_eV": 0.81, "highest_plasma_frequency_eV": 0.92, "resistivity_times_mean_free_path_along_best_axis_1e-16_ohm_m2": 98.5, "resistivity_times_mean_free_path_along_worst_axis_1e-16_ohm_m2": 115, "spin_polarisation_of_current_percent": 48}, "structure": {"cell": {"a": 18.212, "b": 6.179, "c": 12.072}, "sites": [["Eu", "8f", 0, 0.1836, 0.1472], ["Eu", "16g", 0.1759, 0.1952, 0.8678], ["Ga", "8d", 0.4129, 0, 0], ["P", "8f", 0, 0.2129, 0.3929], ["P", "16g", 0.1616, 0.2144, 0.6216]], "relaxed_in": "r²SCAN+rVV10", "starting_structure": "a measured one from the Crystallography Open Database"}, "ground_state": {"method": "r²SCAN+rVV10", "program": "dft", "energy_above_hull_meV_per_atom": 0, "magnetic_order": "ferromagnetic"}, "notes_on_the_results": {"notes": ["The plasma frequency is 0.92 eV along c, 0.84 along b and 0.81 along a, with a root mean square of 0.86.", "The resistivity times λ is 98.5 × 10⁻¹⁶ Ω m² along c, 115 along b and 115 along a, with a harmonic mean of 109.", "The mean plasma frequency is 0.74 eV for the majority spin and 0.44 eV for the minority spin, which add in squares. In these sums the two spins have 0.31 and 0.02 states per eV and atom, with root-mean-square velocities of 1.27 and 2.75 × 10⁵ m/s. With one relaxation time, the current's spin polarisation is 48%, in favour of the majority spin.", "r²SCAN+rVV10 puts europium's filled 4f states too high, so the real crystal may be a semiconductor, with no Fermi surface.", "The remaining notes are on the crystal's structure and ground state.", "Its volume ends 6% smaller than in the measured structure from which it began, which is beyond the usual error.", "r²SCAN puts europium's filled 4f states too high, which often closes a gap, and then makes its magnetic order unreliable. In that functional the crystal's electrons nearly fill whole bands, so the real one may well be a semiconductor.", "r²SCAN+rVV10 can choose the wrong magnetic order in a metal."]}, "run_times": {"this_property": ["r²SCAN+rVV10 single point with band energies, 12 runs (28 atoms, 144 k-points, spin-polarised): from 73 s (bands at 28 k-points) to 3.4 min (bands at 160 k-points) on 16 vCPUs (AMD EPYC), summing to 30 min.", "BoltzTraP2, band interpolation and Boltzmann transport, 4 runs (28 atoms, 89 bands): from 6 s (28 irreducible k-points) to 12 s (392 irreducible k-points) on 4 vCPUs (AMD EPYC), summing to 34 s.", "Together these used 8.1 vCPU-hours."]}}